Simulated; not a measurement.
{"formula": "Ti2Sn", "space_group": "P6_3/mmc", "property": "lattice thermal conductivity", "of": {"temperature_K": 600}, "method": {"name": "the phonons' Boltzmann equation with three-phonon, four-phonon and isotope scattering but none by electrons, and wave-like tunnelling between branches, on forces from r²SCAN", "program": "The DFT code, phono3py 4.13 and FourPhonon 1.3, with our own scripts for the force constants", "known_error": "In our test on six metals, against the lattice's part in published calculations that have the electrons' scattering, three came within 15% and three were about 2 to 4 times too high, and four carbides and nitrides that we checked for their high values were 4 to 9 times too high."}, "notes": ["The conductivity is a mean over directions, for the perfect lattice as it is at 0 K, whether or not that survives to this temperature.", "The force constants were fitted to the forces in 92 randomly displaced supercells, without the long-range forces of Born charges, which need a gap.", "In r²SCAN the crystal has no gap, or one of under 0.1 eV. Heat that electrons carry, which is most of a good metal's, is left out, and so is their scattering of phonons. In our test, InAs, InSb and black phosphorus, whose calculated gaps are under 0.1 eV, came within 13% of their measured conductivities. Cu, TiC and θ-TaN came within 15% of the lattice's part in published calculations that have that scattering, but W was 4 times as high. Al was about 2 to 3.5 times as high as published even without it.", "The strongest bonds set the cubic forces' share, which says little of a loosely held atom.", "The carriers' medians are weighted by the heat that each mode carries, and that of the free path needn't be the product of the other two. These medians follow whichever modes still carry the heat, so more scattering can raise them.", "The carriers' speed along a direction is only its part that way, and the figures that name no direction are of the mean.", "Branches are counted from the lowest at each wavevector.", "The phonons' mesh has 1,859 wavevectors, and a listed mode's share of the heat is that of all its equivalent wavevectors together. The modes nearest Γ also stand for the longer waves that the mesh misses, so their shares, and those of the lowest frequencies, depend on the mesh.", "Tunnelling between branches is in the conductivity, and is left out of the shares of the heat and of the medians. Tunnelling isn't calculated again for any figure in grains, with one isotope or without four-phonon scattering.", "The grains' walls are taken to scatter every phonon.", "The heat capacity and the diffusivity too are the vibrations' alone.", "The supercells' electrons are smeared by 0.2 eV, which weakens any anomaly that comes from the Fermi surface.", "Wavevectors q are in the reciprocal axes of the conventional cell.", "The values leave out spin–orbit coupling.", "The remaining notes are on the crystal's structure and ground state.", "A real form can lie above another if it is made at high pressure or temperature. DFT can also misrank two forms, as r²SCAN puts rutile above anatase, and hcp Co above bcc."], "caution": "The crystal's structure or ground state is in some doubt; see the notes after the results.", "values": {"conductivity_W_per_m_K": 6.1, "conductivity_by_axis_W_per_m_K": {"a": 4.0, "b": 4.0, "c": 10}, "isotopically_pure_conductivity_W_per_m_K": 6.3, "conductivity_in_100_nm_grains_W_per_m_K": 4.8, "lattice_thermal_diffusivity_mm2_per_s": 2.7, "isochoric_heat_capacity_MJ_per_m3_K": 2.23, "heat_carriers": {"median_free_path_nm": 14, "median_speed_km_per_s": 3.0, "median_lifetime_ps": 4.4, "percent_of_heat_capacity_that_carries_half_the_heat": 3.8}, "heat_carriers_along_the_best_direction": {"median_speed_km_per_s": 2.8, "median_lifetime_ps": 2.8, "percent_of_heat_capacity_that_carries_half_the_heat": 4.6}, "heat_carriers_along_the_worst_direction": {"median_speed_km_per_s": 2.1, "median_lifetime_ps": 8.4, "percent_of_heat_capacity_that_carries_half_the_heat": 0.69}, "frequency_below_which_heat_is_carried_cm-1": {"50%": 85, "90%": 218}, "percent_of_heat_by_frequency_cm-1": {"0 to 25": 4, "25 to 50": 20, "50 to 75": 19, "75 to 100": 13, "100 to 125": 12, "125 to 150": 12, "150 to 175": 0, "175 to 200": 4, "200 to 225": 7, "225 to 250": 6, "over 250": 2}, "percent_of_heat_by_branch": {"1": 15, "2": 18, "3": 26, "4": 7, "5": 10, "6": 5, "7 to 18": 19}, "modes_that_carry_the_most_heat": [{"branch": 3, "at": "q = (1/13, 0, 0)", "equivalent_wavevectors": 6, "frequency_cm-1": 36, "speed_km_per_s": 5.6, "lifetime_ps": 36, "percent_of_heat": 4.4}, {"branch": 3, "at": "q = (1/13, 0, 1/11)", "equivalent_wavevectors": 12, "frequency_cm-1": 44, "speed_km_per_s": 5.2, "lifetime_ps": 25, "percent_of_heat": 4.3}, {"branch": 3, "at": "q = (1/13, 1/13, 1/11)", "equivalent_wavevectors": 12, "frequency_cm-1": 65, "speed_km_per_s": 5.0, "lifetime_ps": 13, "percent_of_heat": 1.7}, {"branch": 2, "at": "q = (1/13, 0, 0)", "equivalent_wavevectors": 6, "frequency_cm-1": 18, "speed_km_per_s": 2.8, "lifetime_ps": 48, "percent_of_heat": 1.5}, {"branch": 2, "at": "q = (1/13, 0, 1/11)", "equivalent_wavevectors": 12, "frequency_cm-1": 31, "speed_km_per_s": 3.8, "lifetime_ps": 15, "percent_of_heat": 1.4}, {"branch": 1, "at": "q = (1/13, 0, 1/11)", "equivalent_wavevectors": 12, "frequency_cm-1": 24, "speed_km_per_s": 2.8, "lifetime_ps": 26, "percent_of_heat": 1.3}, {"branch": 3, "at": "q = (1/13, 0, 2/11)", "equivalent_wavevectors": 12, "frequency_cm-1": 70, "speed_km_per_s": 5.5, "lifetime_ps": 8.7, "percent_of_heat": 1.3}, {"branch": 3, "at": "q = (2/13, 0, 1/11)", "equivalent_wavevectors": 12, "frequency_cm-1": 73, "speed_km_per_s": 5.0, "lifetime_ps": 10, "percent_of_heat": 1.2}], "heat_capacity_weighted_anharmonic_linewidth_percent_of_frequency": 1.8, "cubic_forces_at_classical_thermal_displacements_percent_of_harmonic": 20, "four_phonon_percent_of_heat_carrying_phonons_scattering": 12, "tunnelling_percent_of_conductivity": 2}, "structure": {"cell": {"a": 4.734, "c": 5.626}, "sites": [["Ti", "2a", 0, 0, 0], ["Ti", "2c", "1/3", "2/3", 0.25], ["Sn", "2d", "1/3", "2/3", 0.75]], "relaxed_in": "r²SCAN", "starting_structure": "a measured one from the Crystallography Open Database"}, "ground_state": {"method": "r²SCAN", "program": "dft", "energy_above_hull_meV_per_atom": 14, "magnetic_order": "none"}, "notes_on_the_results": {"notes": ["The conductivity would be 16% higher without four-phonon scattering, and 5% lower in the relaxation-time approximation.", "Our own correction for the longest sound waves, which phono3py's mesh samples poorly, gives 7% of the conductivity.", "A separate calculation of its harmonic spectrum, by frozen waves, found no imaginary mode at its own wavevectors.", "The remaining notes are on the crystal's structure and ground state.", "The crystal lies 14 meV per atom above another structure of this formula, one from Alexandria in space group Pnma."]}, "run_times": {"this_property": ["Drawing of randomly displaced supercells: 1 s on 4 vCPUs (AMD EPYC).", "r²SCAN single point, 96 runs: from 11 s (18 atoms, 4×4×4 k-mesh) to 4.3 min (30 atoms, 60 k-points) on 16 vCPUs, summing to 87 min.", "phono3py and FourPhonon, phonon Boltzmann transport with three-phonon scattering and randomly sampled four-phonon processes, after a fit of force constants to given forces (6 atoms, 1,859 three-phonon q-points): 2.4 min on 16 vCPUs (Intel Xeon).", "Together these used 24 vCPU-hours."]}}